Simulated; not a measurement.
{"formula": "BaSr3S4", "space_group": "P4/mmm", "property": "phonon spectrum", "method": {"name": "harmonic phonons by finite displacements in r²SCAN+rVV10", "program": "The DFT code for the forces and phonopy 4.13 for the interpolation, with our own scripts for the force constants and sums", "known_error": "In our tests of r²SCAN on insulators without moments, the highest optical frequency at Γ, without any longitudinal shift, was typically 1.3% from the measured one (91 crystals) and the entropy at 298 K 1.2% (62), with nine in ten within about 6 and 4%, but one soft polar mode was 30% too low."}, "notes": ["The force constants are from frozen waves at 8 distinct wavevectors, on a superlattice that is at least 12 Å across.", "The LO–TO splitting is from Born charges and ε∞ found by perturbation theory with r²SCAN.", "The optical frequencies at Γ are without the shift of the longitudinal modes.", "The sums over the modes are given whether or not the crystal survives to each temperature, and leave out anharmonicity and thermal expansion.", "An instability between the calculated wavevectors could be missed, as could a weak one to a uniform strain.", "The Debye temperature is that of a Debye spectrum with the same mean frequency, and can lie far from the usual one, which rests on the sound waves.", "The dispersion's lines are in the reciprocal axes of the conventional cell, and run from Γ up to the wave that doubles the primitive cell. A point with * is interpolated, which is least sure for the lowest branches, and can make a real mode imaginary. At ζ = 0 the longitudinal modes have their shift for that direction.", "The remaining notes are on the crystal's structure and ground state.", "The gap in r²SCAN+rVV10 is typically 20 to 30% too narrow, by our tests."], "caution": "The crystal's structure or ground state is in some doubt; see the notes after the results.", "values": {"has_imaginary_modes": false, "highest_frequency_cm-1": 291, "optical_frequencies_at_gamma_cm-1": [54, 54, 63, 63, 83, 83, 112, 126, 134, 157, 166, 166, 171, 171, 179, 179, 213, 213, 221, 243, 259], "highest_longitudinal_frequency_at_gamma_cm-1": 291, "frequencies_at_zone_boundary_cm-1": {"Z": [32, 32, 33, 33, 71, 71, 71, 73, 81, 81, 129, 143, 167, 167, 170, 170, 179, 179, 191, 213, 213, 234, 268, 287], "M": [71, 73, 73, 85, 102, 102, 113, 113, 122, 124, 126, 126, 145, 179, 179, 191, 191, 203, 203, 210, 210, 222, 226, 226], "X": [76, 95, 95, 95, 96, 98, 98, 105, 138, 143, 146, 167, 167, 168, 171, 174, 193, 199, 216, 222, 228, 238, 242, 266], "A": [77, 77, 83, 95, 95, 101, 108, 115, 118, 118, 124, 124, 148, 181, 181, 189, 189, 204, 204, 210, 214, 221, 226, 226], "R": [79, 95, 95, 96, 96, 98, 99, 105, 146, 148, 151, 157, 160, 167, 168, 174, 190, 196, 216, 222, 230, 239, 243, 267]}, "dispersion_cm-1": {"(ζ, 0, 0)": {"ζ = 0": [0, 0, 0, 54, 54, 63, 63, 83, 83, 112, 126, 134, 157, 166, 171, 171, 178, 179, 200, 213, 221, 243, 259, 284], "ζ = 1/8*": [24, 32, 48, 62, 68, 69, 75, 87, 96, 113, 127, 134, 150, 165, 171, 178, 179, 183, 202, 214, 221, 244, 260, 282], "ζ = 1/4*": [47, 61, 79, 80, 88, 89, 90, 94, 115, 121, 139, 141, 145, 164, 170, 178, 186, 191, 210, 217, 219, 244, 257, 275], "ζ = 3/8*": [66, 82, 92, 92, 94, 96, 99, 110, 122, 140, 145, 158, 160, 165, 169, 176, 191, 197, 217, 220, 221, 241, 249, 269], "ζ = 1/2": [76, 95, 95, 95, 96, 98, 98, 105, 138, 143, 146, 167, 167, 168, 171, 174, 193, 199, 216, 222, 228, 238, 242, 266]}, "(ζ, ζ, 0)": {"ζ = 0": [0, 0, 0, 54, 54, 63, 63, 83, 83, 112, 126, 134, 157, 166, 171, 171, 178, 179, 200, 213, 221, 243, 259, 284], "ζ = 1/8*": [32, 32, 64, 71, 75, 81, 81, 93, 102, 114, 130, 134, 147, 168, 174, 180, 183, 183, 204, 217, 220, 244, 258, 276], "ζ = 1/4": [55, 57, 83, 94, 95, 97, 110, 111, 117, 120, 142, 144, 146, 173, 182, 187, 188, 192, 208, 216, 223, 235, 243, 257], "ζ = 3/8*": [69, 69, 90, 97, 98, 103, 107, 108, 122, 131, 137, 137, 147, 178, 185, 189, 190, 200, 204, 212, 218, 225, 226, 236], "ζ = 1/2": [71, 73, 73, 85, 102, 102, 113, 113, 122, 124, 126, 126, 145, 179, 179, 191, 191, 203, 203, 210, 210, 222, 226, 226]}, "(0, 0, ζ)": {"ζ = 0": [0, 0, 0, 54, 54, 63, 63, 83, 83, 112, 126, 134, 166, 166, 171, 171, 179, 179, 195, 213, 213, 239, 259, 291], "ζ = 1/8*": [9, 9, 19, 52, 52, 65, 65, 83, 83, 109, 126, 136, 166, 166, 171, 171, 179, 179, 194, 213, 213, 238, 261, 291], "ζ = 1/4*": [17, 17, 38, 46, 46, 68, 68, 82, 82, 99, 127, 140, 166, 166, 170, 170, 179, 179, 193, 213, 213, 236, 264, 290], "ζ = 3/8*": [25, 25, 40, 40, 55, 70, 70, 81, 81, 87, 128, 142, 166, 166, 170, 170, 179, 179, 192, 213, 213, 235, 267, 288], "ζ = 1/2": [32, 32, 33, 33, 71, 71, 71, 73, 81, 81, 129, 143, 167, 167, 170, 170, 179, 179, 191, 213, 213, 234, 268, 287]}}, "density_of_states": {"bin_width_cm-1": 20, "percent_of_modes": [0, 1, 2, 7, 16, 10, 8, 9, 10, 11, 10, 9, 4, 3, 0]}, "mean_frequency_cm-1": 153, "mean_frequency_by_element_cm-1": {"Ba": 102, "Sr": 115, "S": 194}, "debye_temperature_of_the_mean_frequency_K": 293, "widest_gap_cm-1": 0, "zero_point_energy_meV_per_atom": 28.4, "vibrational_free_energy_meV_per_atom": {"50 K": 28, "100 K": 24, "200 K": 3, "298 K": -28, "600 K": -168, "1000 K": -413}, "vibrational_entropy_J_per_K_mol_atoms": {"50 K": 3.7, "100 K": 12.3, "200 K": 26.1, "298 K": 35.3, "600 K": 52.3, "1000 K": 64.9}, "isochoric_heat_capacity_J_per_K_mol_atoms": {"50 K": 7.9, "100 K": 16.8, "200 K": 22.3, "298 K": 23.7, "600 K": 24.6, "1000 K": 24.8}, "isochoric_specific_heat_at_298_K_J_per_g_K": 0.359, "mean_on_site_force_constant_N_per_m": {"Ba": 100, "Sr": 76, "S": 75}, "rms_displacement_along_one_axis_at_298_K_Å": {"Ba": 0.09, "Sr": 0.096, "S": 0.098}, "rms_displacement_along_one_axis_at_0_K_Å": {"Ba": 0.037, "Sr": 0.043, "S": 0.055}, "rms_displacement_by_axis_at_298_K_Å": {"Ba": {"c": 0.096, "perpendicular to c": 0.088}, "Sr": {"c": 0.093, "perpendicular to c": 0.097}, "S": {"c": 0.098, "perpendicular to c": 0.098}}}, "structure": {"cell": {"a": 4.333, "c": 12.228}, "sites": [["Ba", "1a", 0, 0, 0], ["Sr", "1b", 0, 0, 0.5], ["Sr", "2h", 0.5, 0.5, 0.2544], ["S", "1c", 0.5, 0.5, 0], ["S", "1d", 0.5, 0.5, 0.5], ["S", "2g", 0, 0, 0.2568]], "relaxed_in": "r²SCAN+rVV10", "starting_structure": "a calculated one from the Open Quantum Materials Database"}, "ground_state": {"method": "r²SCAN+rVV10", "program": "dft", "energy_above_hull_meV_per_atom": 23, "magnetic_order": "none"}, "notes_on_the_results": {"notes": ["The zone's boundary is listed only where a wave doubles the cell. The softest mode there has 56% of its kinetic energy on Ba, 24% on Sr and 19% on S, and moves the atoms mostly perpendicular to c.", "The spectrum has no gap wider than 6 cm⁻¹.", "The remaining notes are on the crystal's structure and ground state.", "Another structure of this formula, one from Alexandria in space group Cmmm, lies 7 meV per atom below the crystal."]}, "run_times": {"this_property": ["r²SCAN+rVV10 single point (8 atoms, 128 k-points): 6 s on 4 vCPUs (AMD EPYC).", "r²SCAN+rVV10 single point, 39 runs: from 7 s (8 atoms, 128 k-points) to 51 s (32 atoms, 32 k-points) on 16 vCPUs, summing to 11 min.", "r²SCAN DFPT permittivity and Born charges with their ground state (8 atoms, 100 k-points, further k-points of its own for the field's response): 16 s on 16 vCPUs (Intel Xeon).", "phonopy, phonon spectrum and thermal properties from given force constants (8 atoms): 2 s on 4 vCPUs (Intel Xeon).", "phonopy, phonon density of states from given force constants (8 atoms): 2 s on 4 vCPUs (Intel Xeon).", "phonopy, phonon dispersion from given force constants (8 atoms): 2 s on 4 vCPUs (Intel Xeon).", "Together these used 3.1 vCPU-hours."]}}